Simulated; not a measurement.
{"formula": "Fe3Ge2O8", "space_group": "P2_1/c", "property": "relaxed structure and formation energy", "method": {"name": "r²SCAN+U (U = 2.5 eV on Fe)", "program": "dft", "known_error": "On oxides and halides with a U in our tests, it missed measured formation enthalpies by 0.03 eV per atom and volumes by 1% on average. Its competing phases and elements may have used any of our builds. Put on one zero, their energies agreed within 0.13 meV per atom in nine of ten, but about one magnetic run in fifty ended in another state."}, "notes": ["A learned potential took the relaxation's first steps, and DFT finished it. No distortion of lower symmetry was looked for, except any that an order of spins or orbitals brings, so the crystal may be unstable against one.", "The hull is built from a list of measured and predicted phases of these elements, in the same method. Most of those were relaxed by a learned potential and then loosely by DFT, which in a few left the potential's cell as it was.", "The energies of the metals with a U, and of O₂, F₂ and Cl₂, each have a shift that is fitted to measured formation enthalpies.", "A label such as Fe1 counts that element's sites, in the structure's order.", "The formation energy is relative to Fe's fitted energy, diamond Ge and O₂'s fitted energy.", "Our list of phases has no other structure of this formula, so none was compared.", "In our tests on oxides, the gap in r²SCAN with a U missed measured ones by 0.5 eV on average, and was about as often too wide as too narrow.", "r²SCAN+U can choose the wrong magnetic order, or give one to a crystal that really has none."], "caution": "Some of these results are doubtful; see the notes after them.", "structure": {"cell": {"a": 8.548, "b": 8.336, "c": 9.215, "beta": 117.65}, "sites": [["Fe", "4e", 0.07, 0.143, 0.1052], ["Fe", "4e", 0.1959, 0.6161, 0.8721], ["Fe", "4e", 0.3447, 0.6151, 0.6405], ["Ge", "4e", 0.2176, 0.5204, 0.2323], ["Ge", "4e", 0.3698, 0.2496, 0.4865], ["O", "4e", 0.0492, 0.1214, 0.6331], ["O", "4e", 0.0871, 0.5985, 0.6275], ["O", "4e", 0.1701, 0.6385, 0.3671], ["O", "4e", 0.2027, 0.1195, 0.3589], ["O", "4e", 0.2915, 0.6291, 0.1153], ["O", "4e", 0.297, 0.1315, 0.0993], ["O", "4e", 0.405, 0.1066, 0.8585], ["O", "4e", 0.4345, 0.6532, 0.8869]], "relaxed_in": "r²SCAN+U (U = 2.5 eV on Fe)", "before_relaxation": {"source": "a measured one from the Crystallography Open Database", "space_group": "P2_1/c", "cell": {"a": 8.479, "b": 8.333, "c": 9.196, "beta": 117.7}, "sites": [["Fe", "4e", 0.0705, 0.1428, 0.1073], ["Fe", "4e", 0.1949, 0.6165, 0.8733], ["Fe", "4e", 0.3428, 0.6162, 0.6365], ["Ge", "4e", 0.22, 0.5202, 0.2325], ["Ge", "4e", 0.3715, 0.2479, 0.4883], ["O", "4e", 0.049, 0.1234, 0.6333], ["O", "4e", 0.0881, 0.5987, 0.6275], ["O", "4e", 0.1729, 0.6401, 0.37], ["O", "4e", 0.2025, 0.1183, 0.3594], ["O", "4e", 0.2957, 0.629, 0.1142], ["O", "4e", 0.2967, 0.1318, 0.0979], ["O", "4e", 0.4094, 0.1104, 0.8615], ["O", "4e", 0.4323, 0.6508, 0.8809]]}}, "values": {"formation_energy_eV_per_atom": -1.766, "energy_above_hull_meV_per_atom": 14, "band_gap_eV": 1.28, "gap_is_direct": false, "least_direct_gap_eV": 1.37, "density_g_per_cm3": 5.03, "volume_Å3_per_atom": 11.19, "magnetic_order": "ferrimagnetic", "kind_of_order_is_decided_in_this_method": true, "net_moment_μB_per_formula_unit": 4.0, "dimensions_of_bonding": 3, "is_polar": false, "nearest_neighbours_Å": {"Ge–O": 1.73, "Fe–O": 1.97}, "neighbours": {"Fe1 and Fe2": "6 O at 1.97 to 2.18 Å [FeO₆ octahedron, uneven bonds, angles 79 to 106°]", "Fe3": "6 O at 2.06 to 2.26 Å [FeO₆ octahedron, uneven bonds, angles 78 to 107°]", "Ge1 and Ge2": "4 O at 1.73 to 1.82 Å [GeO₄ tetrahedron, angles 102 to 118°]", "O1, O4, O5, O6 and O8": "1 Ge at 1.73 to 1.76 Å and 2 Fe at 1.97 to 2.17 Å", "O2": "4 Fe at 1.97 to 2.15 Å", "O3": "1 Ge at 1.77 Å and 3 Fe (1 at 2.06, 1 at 2.18 and 1 at 2.26 Å)", "O7": "2 Ge at 1.80 and 1.82 Å (116° apart) and 1 Fe at 2.14 Å"}, "shortest_distances_of_other_pairs_Å": {"Fe–Fe": 2.95, "Ge–Ge": 3.07, "Fe–Ge": 3.33}, "lowest_mixture_of_other_formulas": [{"formula": "Fe2O3", "space_group": "R-3c", "share_of_atoms": 0.385, "formation_energy_eV_per_atom": -1.703, "structure_is_from": "the Materials Project"}, {"formula": "GeO2", "space_group": "P4_2/mnm", "share_of_atoms": 0.346, "formation_energy_eV_per_atom": -1.917, "structure_is_from": "the Materials Project"}, {"formula": "Fe2GeO4", "space_group": "Fd-3m", "share_of_atoms": 0.269, "formation_energy_eV_per_atom": -1.718, "structure_is_from": "the Materials Project"}], "energy_above_that_mixture_meV_per_atom": 14}, "measured": ["Measured at an unlisted temperature: a = 8.479 Å, b = 8.333 Å, c = 9.196 Å and β = 117.70° (Kato et al., Naturwissenschaften 66, 616, 1979; COD 1533972). The relaxed volume is 1.1% larger. In the measured cell, the relaxed fractional coordinates put every atom within 0.06 Å of its measured place.", "Measured: volume 11.06 Å³/atom (diffraction)."], "notes_on_the_results": {"notes": ["Through its 6 O, Fe1 shares edges with 5 Fe, and corners with 1 Fe (Fe–O–Fe 160°) and 4 Ge. Through its 6 O, Fe2 shares edges with 4 Fe, and corners with 1 Fe (Fe–O–Fe 160°) and 5 Ge. Through its 6 O, Fe3 shares edges with 4 Fe, and corners with 6 Ge. Through its 4 O, Ge1 shares corners with 8 Fe and 1 Ge (Ge–O–Ge 116°). Through its 4 O, Ge2 shares corners with 7 Fe and 1 Ge (Ge–O–Ge 116°).", "The relaxed crystal is itself among the listed phases, one from the Materials Project, and the Materials Project or the COD lists a sample in its space group.", "Occupations of the d shells' natural orbitals, out of 1 for each spin, with U = 2.5 eV on Fe: Fe1, majority 1.00 × 3, 0.99 × 2 and minority 0.27, 0.23, 0.10, 0.09, 0.07; Fe2, majority 1.00 × 3, 0.99 × 2 and minority 0.26, 0.23, 0.11, 0.08 × 2; Fe3, majority 1.00 × 3, 0.99 × 2 and minority 0.96, 0.11, 0.10, 0.04, 0.03.", "The electrons with a U may settle in several states, and this is the lowest that a search found in this cell.", "The band gap runs from the top of the valence bands at the zone-boundary point k = (0, 0.5, 0) in the minority spin to the bottom of the conduction bands at the zone-boundary point k = (0.5, 0, 0) in the other. The least direct gap within one spin lies at a point near k = (0, 0.3, 0). Here k is in the reciprocal axes of the conventional cell."]}, "run_times": {"relaxation_and_ground_state": ["The learned potential PET-OMat, first guess at the structure, which DFT may not use (52 atoms): 16 s on 4 vCPUs (AMD EPYC).", "r²SCAN+U single point, 86 runs: from 13 s (52 atoms, 16 k-points, light settings) to 2.2 min (52 atoms, 72 k-points, spin-polarised) on 16 vCPUs (AMD EPYC), summing to 59 min.", "r²SCAN+U search for the lowest filling of the orbitals (52 atoms, 6 k-points, spin-polarised, light settings): 3.9 min on 16 vCPUs (AMD EPYC).", "r²SCAN+U search for the lowest filling of the orbitals (52 atoms, 6 k-points, spin-polarised, light settings): 1.8 min on 4 vCPUs (AMD EPYC).", "r²SCAN+U relaxation, 3 runs (52 atoms, 16 k-points, spin-polarised): from 67 s to 89 s (both of those: 7 steps) on 16 vCPUs (AMD EPYC), summing to 4.0 min.", "r²SCAN+U single point with band energies, 2 runs (52 atoms, 72 k-points, spin-polarised): 94 s (bands at 20 k-points) and 2.3 min (bands at 55 k-points) on 16 vCPUs (AMD EPYC).", "Together these used 19 vCPU-hours."]}}